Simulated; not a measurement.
{"formula": "CoGaTeO6", "space_group": "P4_2nm", "property": "dielectric response", "method": {"name": "r²SCAN+U (U = 2.3 eV on Co) perturbation theory, at 0 K", "program": "dft", "known_error": "In our tests against measurements, in r²SCAN without a U, electronic permittivities over 5, in transition metals' compounds, were typically 16% too high (12 crystals), and static ones under 20 in those compounds were 13% off (10, mostly measured at room temperature)."}, "notes": ["The indices and the reflectance, at normal incidence, hold well below the gap and above the vibrations, and the polarisability is by Clausius and Mossotti's relation. A single permittivity is a mean over directions, and the single index and the reflectance follow from the mean electronic permittivity. The principal indices are listed lowest first, and the birefringence is their spread.", "Tensors have x along a and y in the plane of a and b, and a Born tensor is that of the atom at its site's listed position, with a row for each direction of the field. An element's sites are numbered in the structure's order.", "The listed frequencies are harmonic, at Γ and transverse, with each degenerate set given once. Stability away from Γ wasn't calculated.", "The static permittivity is for a cell that keeps its shape, so it leaves out any part from a piezoelectric strain.", "The values leave out spin–orbit coupling.", "The remaining notes are on the crystal's structure and ground state.", "In a compound of low-spin Fe, Co or Ni without moments, the gap in r²SCAN+U can be too wide as well as too narrow."], "caution": "Some of these results are doubtful; see the notes after them.", "values": {"static_permittivity": 11.0, "electronic_permittivity": 5.17, "ionic_permittivity": 5.83, "refractive_index": 2.27, "principal_refractive_indices": [2.213, 2.213, 2.389], "birefringence": 0.176, "reflectance_below_the_gap": 0.151, "electronic_polarisability_Å3_per_formula_unit": 12.5, "static_permittivity_tensor": [[11.4, 0, 0], [0, 11.4, 0], [0, 0, 10.2]], "electronic_permittivity_tensor": [[4.9, 0, 0], [0, 4.9, 0], [0, 0, 5.71]], "born_charges_e": [{"site": "Co", "mean": 2.63, "tensor": [[2.49, -0.78, 0], [-0.78, 2.49, 0], [0, 0, 2.91]]}, {"site": "Ga", "mean": 3.54, "tensor": [[3.45, -0.48, 0], [-0.48, 3.45, 0], [0, 0, 3.73]]}, {"site": "Te", "mean": 5.59, "tensor": [[5.51, -0.89, 0], [-0.89, 5.51, 0], [0, 0, 5.75]]}, {"site": "O1", "mean": -1.86, "tensor": [[-1.64, -0.52, 0.14], [-0.52, -1.64, 0.14], [0.19, 0.19, -2.29]]}, {"site": "O2", "mean": -2.02, "tensor": [[-2.01, -0.88, -0.14], [-0.88, -2.01, -0.14], [-0.36, -0.36, -2.04]]}, {"site": "O3", "mean": -2.01, "tensor": [[-2.08, -0.96, 0.26], [-0.96, -2.08, 0.26], [0.08, 0.08, -1.87]]}], "infrared_active_frequencies_cm-1": [129, 184, 225, 273, 290, 316, 319, 340, 366, 377, 504, 549, 557, 585, 611, 619, 621, 634, 681, 705, 775, 781], "permittivity_that_each_adds": [0.01, 0.0, 0.9, 0.78, 0.0, 0.11, 0.44, 0.0, 0.84, 0.15, 0.19, 1.21, 0.01, 0.22, 0.01, 0.01, 0.22, 0.1, 0.6, 0.0, 0.01, 0.0], "other_optical_frequencies_cm-1": [130, 207, 230, 275, 283, 328, 355, 390, 413, 575, 656, 679, 715, 768, 802], "highest_polar_longitudinal_frequency_cm-1": 787}, "structure": {"cell": {"a": 4.493, "c": 8.894}, "sites": [["Co", "2a", 0, 0, 0], ["Ga", "2a", 0, 0, 0.3315], ["Te", "2a", 0, 0, 0.6656], ["O", "4c", 0.1907, 0.1907, 0.8341], ["O", "4c", 0.1948, 0.1948, 0.1637], ["O", "4c", 0.1977, 0.1977, 0.5017]], "relaxed_in": "r²SCAN+U (U = 2.3 eV on Co)", "starting_structure": "a guess, made by putting other elements into another crystal's structure, and relaxing or resizing it with learned potentials"}, "ground_state": {"method": "r²SCAN+U", "program": "dft", "energy_above_hull_meV_per_atom": 1, "magnetic_order": "none"}, "notes_on_the_results": {"notes": ["The k-mesh may be coarse for the vibrations. It wasn't refined further, since a small error in their forces would change the static permittivity by under 4%.", "Of the 5.83 that the ions add to the mean permittivity, 1.21 comes from the vibration at 549 cm⁻¹ (kinetic energy 69% O and 22% Co), 0.90 from that at 225 cm⁻¹ (71% Ga and 17% O) and 0.84 from that at 366 cm⁻¹ (51% Co and 37% O). The polar vibrations' mean frequency, weighted by what each adds and taken over inverse squares, is 346 cm⁻¹.", "The lowest optical vibration's kinetic energy is 51% Te and 39% Ga, and the highest one's 100% O."]}, "run_times": {"this_property": ["r²SCAN+U DFPT Γ-point phonons, permittivity and Born charges with their ground state (18 atoms, 72 k-points, further k-points of its own for the field's response): 67 s on 16 vCPUs (AMD EPYC)."]}}